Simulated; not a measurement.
{"formula": "CsNpO2(CO3)", "space_group": "P6_3/mmc", "property": "electric field gradients and quadrupole couplings", "method": {"name": "r²SCAN+U (U = 1 eV on Np)", "program": "dft", "known_error": "In our tests on 74 crystals, none a known magnet or with a U, 83 quadrupole couplings lay typically 10% from the measured ones, but small ones can be far off, and in four salts with nearly degenerate d orbitals Fe's Mössbauer splittings were mostly 1.6 to 3 times too large."}, "notes": ["The gradients are for atoms at rest. Vzz is the tensor's principal value of largest size. A coupling is the size of eQVzz/h, for the isotope's tabulated quadrupole moment Q (Stone, IAEA, INDC(NDS)-0833, 2021). A site's number counts its element's sites in the structure's order.", "Spin–orbit coupling is left out, which can move the gradients at and beside Np. In our tests it moved some heavy elements' by next to nothing, and Bi's in Bi₂Se₃ by over half.", "The gradients are those of the magnetic state, whose order, uneven filling of the orbitals or slight distortion can give a site a gradient or an asymmetry that the structure's symmetry forbids. Where it makes a site's atoms differ, the largest is given. An NQR line leaves out the hyperfine field of that order, which would split it.", "The remaining notes are on the crystal's structure and ground state.", "The ground state's moments on neptunium are the spins alone, without the orbital moments that spin–orbit coupling brings. The real moments on neptunium, and their order, may be quite different, or they may vanish.", "r²SCAN+U can choose the wrong magnetic order, or give one to a crystal that really has none."], "caution": "The crystal's structure or ground state is in some doubt; see the notes after the results.", "structure": {"cell": {"a": 5.136, "c": 12.129}, "sites": [["Cs", "2a", 0, 0, 0], ["Np", "2c", "1/3", "2/3", 0.25], ["C", "2d", "1/3", "2/3", 0.75], ["O", "4f", "1/3", "2/3", 0.0999], ["O", "6h", 0.811, 0.622, 0.25]], "relaxed_in": "r²SCAN+U (U = 1 eV on Np)", "starting_structure": "a guess, made by putting other elements into another crystal's structure, and relaxing or resizing it with learned potentials"}, "values": {"sites": {"Cs": {"Vzz_1e21_V_per_m2": 3.26, "asymmetry": 0.26, "isotope": "133Cs", "quadrupole_coupling_size_MHz": 0.27, "highest_NQR_line_MHz": 0.057}, "Np": {"Vzz_1e21_V_per_m2": null}, "C": {"Vzz_1e21_V_per_m2": 2.85, "asymmetry": 0.01}, "O1": {"Vzz_1e21_V_per_m2": 2.09, "asymmetry": 0.02, "Vzz_axis": "along c (towards a neighbouring Np)", "isotope": "17O", "quadrupole_coupling_size_MHz": 1.29, "highest_NQR_line_MHz": 0.388}, "O2": {"Vzz_1e21_V_per_m2": 10.2, "asymmetry": 0.5, "Vzz_axis": "at right angles to c (towards a neighbouring C)", "isotope": "17O", "quadrupole_coupling_size_MHz": 6.32, "highest_NQR_line_MHz": 1.82}}}, "ground_state": {"method": "r²SCAN+U", "program": "dft", "energy_above_hull_meV_per_atom": 0, "magnetic_order": "ferromagnetic", "kind_of_order_is_decided_in_this_method": false}, "notes_on_the_results": {"notes": ["In 10²¹ V/m², Vzz comes out as +58.3 (asymmetry 0.04) at Np. That isn't given as a value, since the f shell may be partly filled, and this calculation can't be relied on for which of its orbitals are filled.", "By Löwdin's projections, O1's p orbital along the axis of Vzz holds 1.46 electrons, and the two across it 1.56 each on average; O2's p orbital along the axis of Vzz holds 1.43 electrons, and the two across it 1.68 each on average. These counts move charge from anions to cations, so they compare only between sites with like neighbours, and to about 0.03 electron. In our tests such counts followed large changes of a gradient, but not always those of about 10%.", "The remaining notes are on the crystal's structure and ground state.", "The magnetic order is undecided, since the lowest states are too close to rank with confidence.", "An order of the f orbitals strains the crystal by up to 0.4% and shifts atoms by up to 0.03 Å, which is averaged out in the structure that is given.", "The electrons with a U may settle in several states, and this is the lowest that a search found in this cell."]}, "run_times": {"this_property": ["r²SCAN+U single point with electric field gradients (16 atoms, 147 k-points, spin-polarised): 40 s on 16 vCPUs (Intel Xeon).", "r²SCAN+U single point (16 atoms, 147 k-points, spin-polarised): 45 s on 16 vCPUs (Intel Xeon).", "Together these used 23 vCPU-minutes."]}}